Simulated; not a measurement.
{"formula": "BaAs2P", "space_group": "C2/m", "property": "dielectric response", "method": {"name": "r²SCAN perturbation theory for the field, and r²SCAN+rVV10 finite displacements for the vibrations, at 0 K", "program": "dft", "known_error": "In our tests against measurements, in r²SCAN, electronic permittivities of main-group and closed-shell compounds were typically 4% too high (65 crystals), and static ones under 20 were 4% off (85, mostly measured at room temperature)."}, "notes": ["In our tests on crystals that have gaps under 1.5 eV and no Pb or Bi, the electronic permittivity was up to 40% off.", "The indices and the reflectance, at normal incidence, hold well below the gap and above the vibrations, and the polarisability is by Clausius and Mossotti's relation. A single permittivity is a mean over directions, and the single index and the reflectance follow from the mean electronic permittivity. The principal indices are listed lowest first, and the birefringence is their spread.", "Tensors have x along a and y in the plane of a and b, and a Born tensor is that of the atom at its site's listed position, with a row for each direction of the field.", "The listed frequencies are harmonic, at Γ and transverse, with each degenerate set given once. Stability away from Γ wasn't calculated."], "caution": "Some of these results are doubtful; see the notes after them.", "structure": {"cell": {"a": 11.794, "b": 7.95, "c": 4.952, "beta": 113.24}, "sites": [["Ba", "4i", 0.173, 0, 0.3244], ["As", "8j", 0.0922, 0.2627, 0.7281], ["P", "4i", 0.4064, 0, 1.0011]], "relaxed_in": "r²SCAN+rVV10", "starting_structure": "a calculated one, made by putting other elements into a structure from the Materials Project or the Crystallography Open Database and relaxing it with the learned potential PET-OMat"}, "values": {"static_permittivity": 14.6, "electronic_permittivity": 10.0, "ionic_permittivity": 4.61, "refractive_index": 3.17, "principal_refractive_indices": [3.031, 3.208, 3.253], "birefringence": 0.223, "reflectance_below_the_gap": 0.27, "electronic_polarisability_Å3_per_formula_unit": 19.1, "static_permittivity_tensor": [[13.7, 0, -0.1], [0, 15.7, 0], [-0.1, 0, 14.6]], "electronic_permittivity_tensor": [[9.21, 0, 0.2], [0, 10.3, 0], [0.2, 0, 10.6]], "born_charges_e": [{"site": "Ba", "mean": 2.86, "tensor": [[2.84, 0, -0.26], [0, 3.05, 0], [-0.3, 0, 2.69]]}, {"site": "As", "mean": -1.41, "tensor": [[-1.3, -0.03, 0.29], [-0.05, -1.85, -0.31], [0.48, 0.15, -1.09]]}, {"site": "P", "mean": -0.03, "tensor": [[-0.25, 0, -0.33], [0, 0.65, 0], [-0.67, 0, -0.51]]}], "infrared_active_frequencies_cm-1": [93, 103, 111, 119, 142, 216, 225, 310, 335], "permittivity_that_each_adds": [1.19, 1.65, 1.3, 0.06, 0.29, 0.03, 0.0, 0.01, 0.08], "other_optical_frequencies_cm-1": [56, 76, 83, 90, 108, 136, 157, 177, 228, 298, 365, 427], "highest_polar_longitudinal_frequency_cm-1": 339}, "ground_state": {"method": "r²SCAN+rVV10", "program": "dft", "energy_above_hull_meV_per_atom": 11, "magnetic_order": "none"}, "notes_on_the_results": {"notes": ["The least direct gap is only 1.08 eV in r²SCAN+rVV10, whose gaps are usually too narrow, so the electronic permittivity and the figures that grow with it may be too large. In our tests r²SCAN's ε∞ was 7% above measurement in GaAs, but 29% in Cu₂O, whose band edge has d states.", "Of the 4.61 that the ions add to the mean permittivity, 1.65 comes from the vibration at 103 cm⁻¹ (kinetic energy 56% Ba and 35% As), 1.30 from that at 111 cm⁻¹ (55% Ba, 31% As and 14% P) and 1.19 from that at 93 cm⁻¹ (55% Ba and 43% As). The polar vibrations' mean frequency, weighted by what each adds and taken over inverse squares, is 105 cm⁻¹.", "The lowest optical vibration's kinetic energy is 71% As and 26% Ba, and the highest one's 99% P.", "The structure's symmetry forbids piezoelectricity.", "The remaining notes are on the crystal's structure and ground state.", "At its size, the gap in r²SCAN+rVV10 is typically 20 to 40% too narrow, by our tests, and can be under half the real one."]}, "run_times": {"this_property": ["r²SCAN+rVV10 finite-difference Γ-point phonons with their ground state (8 atoms, 120 k-points): 6 s on one H100 GPU.", "r²SCAN DFPT permittivity and Born charges with their ground state (8 atoms, 120 k-points, further k-points of its own for the field's response): 4 s on one H100 GPU.", "Together these used 10 s of an H100."]}}